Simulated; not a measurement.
{"formula": "PdPtZn", "space_group": "Pm", "property": "electric field gradients and quadrupole couplings", "method": {"name": "r²SCAN", "program": "our DFT code", "known_error": "These runs use's own PAW data, which differ from the ground state's."}, "notes": ["The gradients are for atoms at rest. Vzz is the tensor's principal value of largest size. A coupling is the size of eQVzz/h, for the isotope's tabulated quadrupole moment Q (Stone, IAEA, INDC(NDS)-0833, 2021). A site's number counts its element's sites in the structure's order.", "Spin–orbit coupling is left out, which can move the gradients at and beside Pt. In our tests it moved some heavy elements' by next to nothing, and Bi's in Bi₂Se₃ by over half."], "caution": "Some of these results are doubtful; see the notes after them.", "values": {"sites": {"Pd1": {"Vzz_1e21_V_per_m2": 2.63, "asymmetry": 0.04, "isotope": "105Pd", "quadrupole_coupling_size_MHz": 42.0, "highest_NQR_line_MHz": 12.6}, "Pd2": {"Vzz_1e21_V_per_m2": 4.31, "asymmetry": 0.56, "isotope": "105Pd", "quadrupole_coupling_size_MHz": 68.9, "highest_NQR_line_MHz": 19.6}, "Pt1": {"Vzz_1e21_V_per_m2": 7.97, "asymmetry": 0.43, "Vzz_axis": "at 82° to its shortest bond (to Zn)"}, "Pt2": {"Vzz_1e21_V_per_m2": 4.61, "asymmetry": 0.71, "Vzz_axis": "along b (towards a neighbouring Pt)"}, "Zn1": {"Vzz_1e21_V_per_m2": 1.84, "asymmetry": 0.38, "isotope": "67Zn", "quadrupole_coupling_size_MHz": 5.44, "highest_NQR_line_MHz": 1.59}, "Zn2": {"Vzz_1e21_V_per_m2": -2.87, "asymmetry": 0.18, "isotope": "67Zn", "quadrupole_coupling_size_MHz": 8.46, "highest_NQR_line_MHz": 2.52}}}, "structure": {"cell": {"a": 4.604, "b": 2.826, "c": 6.703, "beta": 97.36}, "sites": [["Pd", "1a", 0, 0, 0], ["Pd", "1a", 0.2793, 0, 0.6509], ["Pt", "1a", 0.5608, 0, 0.2964], ["Pt", "1b", 0.7794, 0.5, 0.6487], ["Zn", "1b", 0.0704, 0.5, 0.3274], ["Zn", "1b", 0.4922, 0.5, 0.9698]], "relaxed_in": "r²SCAN", "starting_structure": "a calculated one from the Alexandria database"}, "ground_state": {"method": "r²SCAN", "program": "our DFT code", "energy_above_hull_meV_per_atom": 8, "magnetic_order": "none"}, "notes_on_the_results": {"notes": ["By Löwdin's projections in our DFT code, Pt1's d orbitals hold 9.27 electrons, and dxy + dx²−y² − (dxz + dyz)/2 − dz² is −0.06, with z along the axis of Vzz; Pt2's d orbitals hold 9.10 electrons, and dxy + dx²−y² − (dxz + dyz)/2 − dz² is +0.12, with z along the axis of Vzz. These counts move charge from anions to cations, so they compare only between sites with like neighbours, and to about 0.03 electron. A positive imbalance makes Vzz more positive, but uneven p orbitals, which aren't counted, often outweigh it.", "The gradient at Pd1, Pd2, Pt1 and Pt2 is what is left of large parts that cancel. In our repeats of gradients over 0.3 × 10²¹ V/m² that passed our other checks, our DFT code's and VASP's sizes differed by over a quarter at 3 of 36 sites of Pd.", "At Pd1, Pd2, Zn1 and Zn2, a coarser mesh of k-points may change the gradient by up to a quarter, or by 0.04 × 10²¹ V/m² where it is small.", "We haven't compared a gradient at Pt1 and Pt2 with measurement, so the known error doesn't cover it."]}, "run_times": {"this_property": ["Our DFT code, r²SCAN single point with electric field gradients (6 atoms, 4,536 k-points): 41 s on 16 vCPUs (Intel Xeon).", "Our DFT code, r²SCAN single point with electric field gradients on a coarser k-mesh as a check (6 atoms, 2,112 k-points): 2.4 min on 4 vCPUs (Intel Xeon).", "Our DFT code, r²SCAN single point (6 atoms, 972 k-points): 70 s on 4 vCPUs (AMD EPYC).", "Together these used 25 vCPU-minutes."]}}